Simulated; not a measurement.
{"material": "HfO2 with Sc on 12.5% of the cation sites and F on 6.25% of the anion sites, stress-free", "series": ["Fluorite oxides with 4 Sc on cation sites and 4 F on anion sites, in a cell of 32 formula units, stress-free: the host changes", "HfO2 with 4 X on cation sites and 4 F on anion sites, in a cell of 32 formula units, stress-free: the element X changes", "HfO2 with n Sc on cation sites and n F on anion sites, in a cell of 32 formula units, stress-free: the number n changes"], "method": "Plane-wave PAW DFT in our DFT code, with static nuclei, in a neutral periodic cell of 32 formula units, Hf28Sc4O60F4. Structures were searched with the learned potential PET-MAD, which also proposed the steps, and relaxed on r²SCAN+rVV10's forces at the k-point (¼, ¼, ¼). Values in r²SCAN, PBEsol and LDA are each relaxed again in that functional, on its own lattice, and HSE06's are single points on the r²SCAN+rVV10 structures. Energies, gaps and charges are taken on four k-points that include Γ, after a search for lower electronic states, which also tries spin in the main method, and in the others if the gap is narrow. A gap is between the last filled and the first empty level there, a defect's included. The smooth cutoff is centred at 570 eV, or 510 eV in HSE06. The cell's edges are free and its angles held, but for the monoclinic phase's own. The polar phase's long axis is a, its polar and spacer layers alternate along b, and its polar axis is c. Space groups are those of the pure oxides. Each phase was tested for a plateau by relaxing its atoms further, towards 0.001 eV/Å, and then its cell if they moved, and any fall of over 0.5 meV per formula unit was kept. The cations are in one fixed quasi-random arrangement. Coordinations are Hoppe's effective ones, with their weighted bond lengths. PET-MAD tried each compensating vacancy or guest anion on each site in turn, separately in each stress-free phase. The search for the tetragonal phase leans against forms in which Hf and Zr lose their eighth bond, and of two searches for a sevenfold phase, one that keeps it whole is preferred to one that half collapses. Two cells' levels are lined up by the mean electrostatic potential at their O atoms. There is no vibrational, surface or interface energy.", "known_errors": ["The checks against measurements give mean differences, for r²SCAN+rVV10 unless another method is named. Our marks were set beforehand. A value's is in brackets, and changes between compositions or stresses have to be within 50% of their size, with 80% going the right way.", "The polar phase's lattice constants, against measured ones of HfO2 with Ce, Y or Zr and of ZrO2: 0.6% off on 16 values (mark 1%). This met our marks.", "The HSE06 gap, against a film of Hf0.5Zr0.5O2: 6% too high on 1 value (mark 10%). This met our marks.", "The tetragonal phase's energy over the monoclinic's at 0 K, against the heats of that change in hot HfO2 and ZrO2: 28% too high on 2 values (mark 30%); the change is 98% off. This missed our marks.", "Whether the dopants with which one lab found a high remanent polarisation (Y, La, Sr, Ba, Nd, Sm and Er) favour polar over monoclinic HfO2, at 6.25%, more than those with a low one (Al, Ga, In, Mg, Co and Ni): 42 of 42 pairs go the right way. This met our marks. The order within either group wasn't tested.", "Which way HfO2's phases move with more Y, Sr, Ba, Mg or Ce, against experiment: 5 of 6 go the right way. This met our marks. The wrong one is Mg's.", "Other dopants weren't checked, nor the effects of vacancies or strain.", "VASP's r²SCAN+rVV10 differs by 6% on 23 energies (of 36 meV per formula unit on average).", "In undoped crystals, on 33 energies (of 47 meV per formula unit on average), the differences from the RPA are 6% for r²SCAN+rVV10, 33% for r²SCAN, 13% for PBEsol, 35% for LDA and 50% for HSE06.", "A doped cell's stress-free phases are searched twice, the second time harder. So a lower form may remain.", "Another quasi-random arrangement of the dopants changed 84 energies between phases by 24% on average, and 28 meV per formula unit at most."], "doubts": ["Some of these results are doubtful; see the notes after them."], "energy_over_the_polar_phase_meV_per_formula_unit": {"monoclinic (P2₁/c)": {"r²SCAN+rVV10": -43.3, "r²SCAN": -60.1, "PBEsol": -59.1, "LDA": -48.5, "HSE06": -69.4, "methods_agree_on_the_sign": "yes"}, "antipolar orthorhombic (Pbca)": {"r²SCAN+rVV10": -15.6, "r²SCAN": -12.1, "PBEsol": -12.9, "LDA": -15.0, "HSE06": -9.3, "methods_agree_on_the_sign": "yes"}, "tetragonal (P4₂/nmc)": {"r²SCAN+rVV10": 51.8, "r²SCAN": 50.9, "PBEsol": 43.8, "LDA": 39.8, "HSE06": 44.7, "methods_agree_on_the_sign": "yes"}, "non-polar orthorhombic (Pbcn)": {"r²SCAN+rVV10": 72.0, "r²SCAN": 28.3, "PBEsol": 65.8, "LDA": 126.7, "HSE06": 0.8, "methods_agree_on_the_sign": "too close to tell"}}, "lowest_of_these": {"r²SCAN+rVV10": "monoclinic", "r²SCAN": "monoclinic", "PBEsol": "monoclinic", "LDA": "monoclinic", "HSE06": "monoclinic"}, "r²SCAN+rVV10_over_the_polar_phase_in_two_other_quasi_random_arrangements_searched_once_meV_per_formula_unit": [{"monoclinic": -45.3, "antipolar": -19.6, "tetragonal": 63.6, "Pbcn": 73.5}, {"monoclinic": -47.9, "antipolar": -17.1, "tetragonal": 57.2, "Pbcn": 76.2}], "changes": {"from": "HfO2, stress-free", "the monoclinic (P2₁/c) phase's energy over the polar phase's, in meV per formula unit": {"r²SCAN+rVV10": 0.9, "r²SCAN": 1.6, "PBEsol": 1.7, "LDA": 1.1, "HSE06": -0.1, "methods_agree_on_the_sign": "too close to tell"}, "the antipolar orthorhombic (Pbca) phase's energy over the polar phase's, in meV per formula unit": {"r²SCAN+rVV10": 4.2, "r²SCAN": 3.9, "PBEsol": 3.8, "LDA": 3.6, "HSE06": 4.1, "methods_agree_on_the_sign": "yes"}, "the tetragonal (P4₂/nmc) phase's energy over the polar phase's, in meV per formula unit": {"r²SCAN+rVV10": -29.5, "r²SCAN": -31.8, "PBEsol": -31.5, "LDA": -28.5, "HSE06": -32.5, "methods_agree_on_the_sign": "yes"}, "the non-polar orthorhombic (Pbcn) phase's energy over the polar phase's, in meV per formula unit": {"r²SCAN+rVV10": 6.1, "r²SCAN": 7.9, "PBEsol": 3.2, "LDA": 3.7, "HSE06": 4.9, "methods_agree_on_the_sign": "yes"}, "the polar phase's gap, in eV": {"r²SCAN+rVV10": -0.08, "r²SCAN": -0.09, "PBEsol": -0.06, "LDA": -0.05, "HSE06": -0.03, "methods_agree_on_the_sign": "too close to tell"}, "the polar phase's last filled and first empty levels, in eV": {"HSE06": [-0.04, -0.08]}}, "phases": {"polar orthorhombic (Pca2₁)": {"search": "PET-MAD relaxed 251 starts, of which 251 kept this phase, and r²SCAN+rVV10 refined 15.", "r²SCAN+rVV10": {"a_b_c_A": [5.227, 5.018, 5.056], "volume_per_cation_site_A3": 33.15, "by_element": {"Sc": {"coordination": 6.9, "bond_A": 2.147, "bader_charge_e": 2.14}, "Hf": {"coordination": 6.7, "bond_A": 2.128, "bader_charge_e": 2.73}, "O": {"coordination": 3.4, "bond_A": 2.125, "bader_charge_e": -1.36}, "F": {"coordination": 2.9, "bond_A": 2.213, "bader_charge_e": -0.82}}, "mean_anion_shifts_from_fluorite_A": {"tetragonal_along_a": 0.348, "polar_along_c": 0.283, "antipolar_along_c": 0.29}, "rms_shift_from_the_pure_phase_A": 0.07}, "r²SCAN": {"a_b_c_A": [5.243, 5.029, 5.072]}, "PBEsol": {"a_b_c_A": [5.224, 5.017, 5.054]}, "LDA": {"a_b_c_A": [5.175, 4.975, 5.008]}, "gap_eV": {"r²SCAN+rVV10": 4.9, "r²SCAN": 4.89, "PBEsol": 4.32, "LDA": 4.32, "HSE06": 6.11}, "lowest_sites_found": [{"what": "F", "bonded_sites": ["Hf", "Hf", "Sc"], "nearest_dopant_A": 2.0}, {"what": "F", "bonded_sites": ["Hf", "Hf", "Sc"], "nearest_dopant_A": 2.0}, {"what": "F", "bonded_sites": ["Hf", "Hf", "Sc"], "nearest_dopant_A": 2.0}, {"what": "F", "bonded_sites": ["Hf", "Hf", "Sc"], "nearest_dopant_A": 2.0}]}, "monoclinic (P2₁/c)": {"search": "PET-MAD relaxed 251 starts, of which 251 kept this phase, and r²SCAN+rVV10 refined 16.", "r²SCAN+rVV10": {"a_b_c_A": [5.276, 5.105, 5.166], "angles_deg": [90.0, 90.0, 99.4], "volume_per_cation_site_A3": 34.32, "by_element": {"Sc": {"coordination": 6.7, "bond_A": 2.141, "bader_charge_e": 2.14}, "Hf": {"coordination": 6.7, "bond_A": 2.123, "bader_charge_e": 2.72}, "O": {"coordination": 3.5, "bond_A": 2.123, "bader_charge_e": -1.36}, "F": {"coordination": 2.9, "bond_A": 2.18, "bader_charge_e": -0.81}}}, "r²SCAN": {"a_b_c_A": [5.301, 5.125, 5.167], "angles_deg": [90.0, 90.0, 99.5]}, "PBEsol": {"a_b_c_A": [5.279, 5.108, 5.162], "angles_deg": [90.0, 90.0, 99.7]}, "LDA": {"a_b_c_A": [5.222, 5.058, 5.127], "angles_deg": [90.0, 90.0, 99.6]}, "gap_eV": {"r²SCAN+rVV10": 4.64, "r²SCAN": 4.67, "PBEsol": 4.06, "LDA": 4.03, "HSE06": 5.8}, "last_filled_and_first_empty_levels'_shifts_from_the_polar_phase_eV": {"HSE06": [0.01, -0.29]}, "lowest_sites_found": [{"what": "F", "bonded_sites": ["Hf", "Hf", "Sc"], "nearest_dopant_A": 2.0}, {"what": "F", "bonded_sites": ["Hf", "Hf", "Sc"], "nearest_dopant_A": 2.0}, {"what": "F", "bonded_sites": ["Hf", "Hf", "Sc"], "nearest_dopant_A": 2.0}, {"what": "F", "bonded_sites": ["Hf", "Hf", "Sc"], "nearest_dopant_A": 2.0}]}, "antipolar orthorhombic (Pbca)": {"search": "PET-MAD relaxed 251 starts, of which 251 kept this phase, and r²SCAN+rVV10 refined 18.", "r²SCAN+rVV10": {"a_b_c_A": [5.214, 4.992, 5.06], "volume_per_cation_site_A3": 32.92, "by_element": {"Sc": {"coordination": 7.0, "bond_A": 2.147, "bader_charge_e": 2.14}, "Hf": {"coordination": 6.8, "bond_A": 2.13, "bader_charge_e": 2.73}, "O": {"coordination": 3.5, "bond_A": 2.127, "bader_charge_e": -1.36}, "F": {"coordination": 2.9, "bond_A": 2.208, "bader_charge_e": -0.82}}}, "r²SCAN": {"a_b_c_A": [5.225, 5.007, 5.075]}, "PBEsol": {"a_b_c_A": [5.212, 4.991, 5.058]}, "LDA": {"a_b_c_A": [5.169, 4.948, 5.012]}, "gap_eV": {"r²SCAN+rVV10": 4.87, "r²SCAN": 4.85, "PBEsol": 4.28, "LDA": 4.28, "HSE06": 6.06}, "last_filled_and_first_empty_levels'_shifts_from_the_polar_phase_eV": {"HSE06": [-0.1, -0.15]}, "lowest_sites_found": [{"what": "F", "bonded_sites": ["Hf", "Hf", "Sc"], "nearest_dopant_A": 2.0}, {"what": "F", "bonded_sites": ["Hf", "Hf", "Sc"], "nearest_dopant_A": 2.0}, {"what": "F", "bonded_sites": ["Hf", "Hf", "Sc"], "nearest_dopant_A": 2.0}, {"what": "F", "bonded_sites": ["Hf", "Hf", "Sc"], "nearest_dopant_A": 2.0}]}, "tetragonal (P4₂/nmc)": {"search": "PET-MAD relaxed 323 starts, of which 273 kept this phase, and r²SCAN+rVV10 refined 18.", "r²SCAN+rVV10": {"a_b_c_A": [5.176, 5.077, 5.048], "volume_per_cation_site_A3": 33.16, "by_element": {"Sc": {"coordination": 6.6, "bond_A": 2.132, "bader_charge_e": 2.13}, "Hf": {"coordination": 6.7, "bond_A": 2.136, "bader_charge_e": 2.74}, "O": {"coordination": 3.4, "bond_A": 2.133, "bader_charge_e": -1.37}, "F": {"coordination": 2.5, "bond_A": 2.16, "bader_charge_e": -0.81}}, "rms_shift_from_the_pure_phase_A": 0.31, "share_of_Hf_and_Zr_with_eight_bonds_of_those_that_vacancies_allow": 0.5}, "r²SCAN": {"a_b_c_A": [5.199, 5.092, 5.062]}, "PBEsol": {"a_b_c_A": [5.172, 5.078, 5.047]}, "LDA": {"a_b_c_A": [5.111, 5.032, 5.002]}, "gap_eV": {"r²SCAN+rVV10": 4.93, "r²SCAN": 4.95, "PBEsol": 4.36, "LDA": 4.33, "HSE06": 6.14}, "last_filled_and_first_empty_levels'_shifts_from_the_polar_phase_eV": {"HSE06": [-0.02, 0.01]}, "lowest_sites_found": [{"what": "F", "bonded_sites": ["Hf", "Hf", "Hf", "Sc"], "nearest_dopant_A": 2.1}, {"what": "F", "bonded_sites": ["Hf", "Hf", "Hf", "Sc"], "nearest_dopant_A": 2.1}, {"what": "F", "bonded_sites": ["Hf", "Hf", "Sc", "Sc"], "nearest_dopant_A": 2.1}, {"what": "F", "bonded_sites": ["Hf", "Hf", "Hf", "Sc"], "nearest_dopant_A": 2.1}]}, "non-polar orthorhombic (Pbcn)": {"search": "PET-MAD relaxed 251 starts, of which 251 kept this phase, and r²SCAN+rVV10 refined 18.", "r²SCAN+rVV10": {"a_b_c_A": [5.712, 4.899, 5.212], "volume_per_cation_site_A3": 36.46, "by_element": {"Sc": {"coordination": 5.9, "bond_A": 2.09, "bader_charge_e": 2.15}, "Hf": {"coordination": 5.8, "bond_A": 2.077, "bader_charge_e": 2.74}, "O": {"coordination": 2.9, "bond_A": 2.074, "bader_charge_e": -1.37}, "F": {"coordination": 2.9, "bond_A": 2.205, "bader_charge_e": -0.82}}}, "r²SCAN": {"a_b_c_A": [5.738, 4.904, 5.23]}, "PBEsol": {"a_b_c_A": [5.714, 4.902, 5.208]}, "LDA": {"a_b_c_A": [5.64, 4.879, 5.154]}, "gap_eV": {"r²SCAN+rVV10": 5.31, "r²SCAN": 5.27, "PBEsol": 4.71, "LDA": 4.76, "HSE06": 6.51}, "last_filled_and_first_empty_levels'_shifts_from_the_polar_phase_eV": {"HSE06": [-0.36, 0.04]}, "lowest_sites_found": [{"what": "F", "bonded_sites": ["Hf", "Hf", "Sc"], "nearest_dopant_A": 2.0}, {"what": "F", "bonded_sites": ["Hf", "Hf", "Sc"], "nearest_dopant_A": 2.0}, {"what": "F", "bonded_sites": ["Hf", "Sc", "Sc"], "nearest_dopant_A": 2.0}, {"what": "F", "bonded_sites": ["Hf", "Hf", "Sc"], "nearest_dopant_A": 2.0}]}}, "r²SCAN+rVV10_structure_of_the_polar_phase": {"cell_A": [[10.453, 0.0, 0.0], [0.0, 10.035, 0.0], [0.0, 0.0, 10.112]], "fractional_positions": {"Sc": "0.0232 0.0182 0.0082; 0.2296 0.5222 0.2546; 0.5205 0.5220 0.5055; 0.4763 0.7299 0.7538", "Hf": "0.0150 0.0074 0.4990; 0.9841 0.2445 0.2496; 0.9849 0.2426 0.7513; 0.0189 0.5096 0.0031; 0.0189 0.5088 0.4963; 0.9839 0.7416 0.2484; 0.9849 0.7347 0.7421; 0.2319 0.0077 0.2518; 0.2323 0.0016 0.7515; 0.2630 0.2356 0.9903; 0.2584 0.2393 0.5054; 0.2346 0.5090 0.7474; 0.2662 0.7417 0.9996; 0.2703 0.7403 0.5005; 0.5170 0.0039 0.9994; 0.5135 0.0147 0.4926; 0.4933 0.2345 0.2419; 0.4856 0.2409 0.7509; 0.5126 0.5086 0.9986; 0.4813 0.7389 0.2502; 0.7385 0.0071 0.2499; 0.7428 0.0135 0.7528; 0.7692 0.2425 0.0001; 0.7664 0.2455 0.5018; 0.7314 0.5085 0.2534; 0.7301 0.5098 0.7499; 0.7572 0.7343 0.0013; 0.7643 0.7406 0.4988", "O": "0.1375 0.1495 0.1269; 0.1151 0.1465 0.3766; 0.1329 0.1418 0.6259; 0.1209 0.1493 0.8737; 0.0681 0.4122 0.1807; 0.1875 0.4101 0.4345; 0.0669 0.4102 0.6790; 0.1858 0.4110 0.9325; 0.1278 0.6529 0.1228; 0.1175 0.6484 0.3754; 0.1302 0.6464 0.6233; 0.1151 0.6448 0.8725; 0.0659 0.9145 0.1879; 0.1857 0.9141 0.4338; 0.0631 0.9085 0.6810; 0.1805 0.9089 0.9293; 0.3845 0.1107 0.1217; 0.3678 0.1162 0.3725; 0.3863 0.1056 0.6223; 0.3681 0.1007 0.8722; 0.3158 0.3356 0.6829; 0.4333 0.3352 0.9349; 0.3815 0.6057 0.1233; 0.3694 0.6108 0.3741; 0.3762 0.6008 0.6246; 0.3651 0.6017 0.8756; 0.3167 0.8427 0.1796; 0.4336 0.8457 0.4285; 0.3194 0.8406 0.6785; 0.4335 0.8387 0.9331; 0.6353 0.1444 0.1247; 0.6156 0.1483 0.3732; 0.6343 0.1385 0.6244; 0.6183 0.1419 0.8748; 0.5603 0.4098 0.1818; 0.6806 0.4095 0.4288; 0.5670 0.4081 0.6831; 0.6834 0.4102 0.9324; 0.6298 0.6426 0.1252; 0.6218 0.6525 0.3731; 0.6331 0.6472 0.6256; 0.6154 0.6419 0.8767; 0.5674 0.9120 0.1822; 0.6839 0.9149 0.4357; 0.6875 0.9085 0.9286; 0.8837 0.1084 0.1269; 0.8653 0.1068 0.3770; 0.8855 0.1064 0.6261; 0.8691 0.1063 0.8750; 0.8151 0.3413 0.1811; 0.9335 0.3402 0.4310; 0.8159 0.3394 0.6821; 0.9343 0.3419 0.9304; 0.8799 0.6054 0.1230; 0.8685 0.6042 0.3733; 0.8823 0.6035 0.6220; 0.8661 0.6127 0.8735; 0.8165 0.8397 0.1763; 0.9320 0.8396 0.4304; 0.8146 0.8400 0.6842", "F": "0.3163 0.3406 0.1860; 0.4346 0.3433 0.4287; 0.5645 0.9097 0.6818; 0.9350 0.8416 0.9320"}}, "notes_on_the_results": {"doubts": ["The cell that is listed as tetragonal is so only on average. It has distorted with the cell's own period, and only 50% of the Hf and Zr that could have eight bonds keep them. An undistorted tetragonal phase would lie higher."]}, "run_times": ["one phase's search with PET-MAD, and its r²SCAN+rVV10 relaxations in our DFT code, 20 runs (96 atoms): 532 to 5,050 s each on 8 vCPUs (AMD EPYC, Intel Xeon).", "tighter r²SCAN+rVV10 relaxations of the phases in our DFT code, 15 runs (96 atoms): 55 to 994 s each on 8 vCPUs (AMD EPYC, Intel Xeon).", "r²SCAN+rVV10 single points in our DFT code, with a search for lower electronic states and Bader charges (96 atoms): 4,232 s on 8 vCPUs (Intel Xeon).", "the phases, bands and saddle relaxed again in r²SCAN, in our DFT code, with steps from PET-MAD (96 atoms): 5,009 s on 8 vCPUs (Intel Xeon).", "tighter r²SCAN relaxations of the phases in our DFT code (96 atoms): 454 s on 8 vCPUs (AMD EPYC).", "r²SCAN single points in our DFT code, with a search for lower electronic states (96 atoms): 6,066 s on 8 vCPUs (Intel Xeon).", "the phases, bands and saddle relaxed again in PBEsol, in our DFT code, with steps from PET-MAD (96 atoms): 7,312 s on 8 vCPUs (Intel Xeon).", "tighter PBEsol relaxations of the phases in our DFT code (96 atoms): 381 s on 8 vCPUs (AMD EPYC).", "PBEsol single points in our DFT code, with a search for lower electronic states (96 atoms): 791 s on 8 vCPUs (Intel Xeon).", "the phases, bands and saddle relaxed again in LDA, in our DFT code, with steps from PET-MAD (96 atoms): 3,907 s on 8 vCPUs (Intel Xeon).", "tighter LDA relaxations of the phases in our DFT code (96 atoms): 192 s on 8 vCPUs (AMD EPYC).", "LDA single points in our DFT code, with a search for lower electronic states (96 atoms): 318 s on 8 vCPUs (AMD EPYC).", "HSE06 single points in our DFT code, with a search for lower electronic states (96 atoms): 4,755 s on 16 vCPUs (Intel Xeon).", "r²SCAN+rVV10 single points in our DFT code, with a search for lower electronic states, 3 runs (96 atoms): 183 to 496 s each on 8 vCPUs (AMD EPYC, Intel Xeon).", "HSE06 single points in our DFT code, with a search for lower electronic states (96 atoms): 99 s on one H100."]}